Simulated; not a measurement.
{"formula": "ZrTi3Rh2", "space_group": "P4mm", "property": "Bader charges", "method": {"name": "r²SCAN, with Bader's analysis of an all-electron density by linearised augmented plane waves (LAPW), on the structure that was relaxed by PAW", "program": "The DFT code, after a first analysis in the DFT code", "known_error": "LAPW is used since a first analysis by PAW showed a very flat density between the atoms. There a small change of the density can create, remove or multiply the electrons outside the atoms, and the DFT code warns that even a small error or strain can change an atom's charge by over 1 e. We give no figure for LAPW's own error, and these values are for one functional, one volume and one k-mesh, and for its default basis. A larger basis can still change or remove a faint maximum."}, "notes": ["Sites are numbered by element in the order of the structure's list, and are given only where an element's atoms differ by 0.05 e or more.", "A Bader charge is not an oxidation state: in a salt it's usually smaller, and in an alloy it also counts how the atoms share the space.", "Our own script averages the atoms' charges, and gives any maximum of the density on a bond between two like atoms of a non-metal or metalloid to those atoms.", "Electrons between the atoms, as in an electride, count as an atom's unless the density has a maximum there."], "values": {"mean_charges_e": {"Zr": 0.59, "Ti": 0.93, "Rh": -1.61}, "charges_of_unlike_sites_e": {"Ti1": 0.94, "Ti2": 0.89, "Ti3": 0.96, "Rh1": -1.64, "Rh2": -1.58}, "mean_basin_volumes_Å3": {"Zr": 17.6, "Ti": 12.0, "Rh": 21.5}, "electrons_outside_the_atoms_per_formula_unit": 0.16}, "structure": {"cell": {"a": 3.097, "c": 10.151}, "sites": [["Zr", "1a", 0, 0, 0], ["Ti", "1a", 0, 0, 0.3289], ["Ti", "1b", 0.5, 0.5, 0.4984], ["Ti", "1b", 0.5, 0.5, 0.8061], ["Rh", "1a", 0, 0, 0.6521], ["Rh", "1b", 0.5, 0.5, 0.1811]], "relaxed_in": "r²SCAN", "starting_structure": "a calculated one from the Open Quantum Materials Database"}, "ground_state": {"method": "r²SCAN", "program": "dft", "energy_above_hull_meV_per_atom": 49, "magnetic_order": "none"}, "notes_on_the_results": {"notes": ["The density has maxima away from the nuclei, whose 0.16 electrons per formula unit belong to no atom.", "Those maxima are faint: on the way to a nearby nucleus the density falls by at most 0.25%. The charges of a formula unit's atoms add up to the electrons outside the atoms, and so depend on them too.", "No other run in this record confirms LAPW's figures."]}, "run_times": {"this_property": ["r²SCAN single point with Bader charges (6 atoms, 864 k-points): 90 s on 4 vCPUs (Intel Xeon).", "r²SCAN all-electron LAPW single point with Bader charges (6 atoms, 864 k-points): 2.5 min on 4 vCPUs (Intel Xeon).", "Together these used 16 vCPU-minutes."]}}